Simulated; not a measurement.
{"formula": "Y5Ir2Bi", "space_group": "I4/mcm", "property": "magnetic moments under pressure", "method": {"name": "r²SCAN, from cells of slightly less and more volume with the shape and atoms relaxed, at 0 K", "program": "dft", "known_error": "In our tests of r²SCAN on three strongly magnetic metals, the net moment's fall with pressure was within 12% of the measured one in two of them, but three times too small in YFe₂, and in 29 crystals whose d ln m/d ln V was 1 or more, another meta-GGA found no magnetic order in half, and typically differed by a factor of two in the rest."}, "notes": ["The values leave out spin–orbit coupling."], "caution": "Some of these results are doubtful; see the notes after them.", "values": {"log_moment_slope_with_log_volume": null, "hydrostatic_bulk_modulus_GPa": 56.1}, "structure": {"cell": {"a": 7.75, "c": 13.902}, "sites": [["Y", "4c", 0, 0, 0], ["Y", "16l", 0.157, 0.657, 0.131], ["Ir", "8h", 0.3592, 0.8592, 0], ["Bi", "4a", 0, 0, 0.25]], "relaxed_in": "r²SCAN", "starting_structure": "a calculated one from the Alexandria database"}, "ground_state": {"method": "r²SCAN", "program": "dft", "energy_above_hull_meV_per_atom": 27, "magnetic_order": "ferromagnetic", "kind_of_order_is_decided_in_this_method": false}, "notes_on_the_results": {"notes": ["With 2% less and more volume (steps of 0.02 in ln V), and the shape and atoms relaxed, in the same magnetic order, the pressure changes by +1.18 and −1.07 GPa, which is a bulk modulus of 56.1 GPa. Each 1% of volume changes a by 0.06% and c by 0.88%.", "The integral of the spin density's size, which is 0.09 μB per atom, changes by −18.23% when squeezed and by +10.14% when stretched. Those make no single slope, as where the spin state changes. The squeezed side alone gives a d ln m/d ln V of 9.11 and the stretched side 5.07, and neither counts as a result.", "The remaining notes are on the crystal's structure and ground state.", "The magnetic order is undecided, since the lowest states are too close to rank with confidence. DFT often gives a metal weak moments that the real one lacks, so this one's may not be real."]}, "run_times": {"this_property": ["r²SCAN relaxation in a fixed cell, 5 runs (16 atoms, 245 k-points, spin-polarised): from 1.9 min (1 step) to 3.2 min (3 steps) on 16 vCPUs (Intel Xeon), summing to 12 min."]}}